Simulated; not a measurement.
{"formula": "KRhF5", "space_group": "Imma", "property": "electric field gradients and quadrupole couplings", "method": {"name": "r²SCAN", "program": "dft", "known_error": "In our tests on 74 crystals, none a known magnet or with a U, 83 quadrupole couplings lay typically 10% from the measured ones, but small ones can be far off, and in four salts with nearly degenerate d orbitals Fe's Mössbauer splittings were mostly 1.6 to 3 times too large."}, "notes": ["The gradients are for atoms at rest. Vzz is the tensor's principal value of largest size. A coupling is the size of eQVzz/h, for the isotope's tabulated quadrupole moment Q (Stone, IAEA, INDC(NDS)-0833, 2021). A site's number counts its element's sites in the structure's order.", "The gradients are those of the magnetic state, whose order, uneven filling of the orbitals or slight distortion can give a site a gradient or an asymmetry that the structure's symmetry forbids. Where it makes a site's atoms differ, the largest is given. An NQR line leaves out the hyperfine field of that order, which would split it.", "The remaining notes are on the crystal's structure and ground state.", "r²SCAN can choose the wrong magnetic order, or give one to a crystal that really has none."], "caution": "The crystal's structure or ground state is in some doubt; see the notes after the results.", "structure": {"cell": {"a": 7.459, "b": 7.807, "c": 7.681}, "sites": [["K", "4e", 0, 0.25, 0.7186], ["Rh", "4c", 0.25, 0.25, 0.25], ["F", "4e", 0, 0.25, 0.338], ["F", "8g", 0.25, 0.0077, 0.25], ["F", "8i", 0.194, 0.25, 0.0105]], "relaxed_in": "r²SCAN", "starting_structure": "a calculated one from the Alexandria database"}, "values": {"sites": {"K": {"Vzz_1e21_V_per_m2": 0.41, "asymmetry": 0.08, "Vzz_axis": "along b", "isotope": "39K", "quadrupole_coupling_size_MHz": 0.593, "highest_NQR_line_MHz": 0.297}, "Rh": {"Vzz_1e21_V_per_m2": -10.1, "asymmetry": 0.12}, "F1": {"Vzz_1e21_V_per_m2": 19.5, "asymmetry": 0.55}, "F2": {"Vzz_1e21_V_per_m2": 17.1, "asymmetry": 0.32}, "F3": {"Vzz_1e21_V_per_m2": 17.3, "asymmetry": 0.39}}}, "ground_state": {"method": "r²SCAN", "program": "dft", "energy_above_hull_meV_per_atom": 15, "magnetic_order": "antiferromagnetic"}, "notes_on_the_results": {"notes": ["The remaining notes are on the crystal's structure and ground state.", "The crystal lies 15 meV per atom above another structure of this formula, one built by analogy in space group P2_12_12_1.", "Without a U, the gap in r²SCAN of a compound with moments on an open d shell can be several times too narrow.", "The ground state leaves out spin–orbit coupling, which is strong on Rh, and can change or remove the moments, and with them the order and any gap."]}, "run_times": {"this_property": ["r²SCAN single point with electric field gradients (14 atoms, 192 k-points, spin-polarised): 22 s on 16 vCPUs (AMD EPYC)."]}}